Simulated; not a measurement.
{"formula": "GaAl3N4", "space_group": "Cm", "property": "Pockels effect", "method": {"name": "r²SCAN perturbation theory for χ⁽²⁾, the Raman tensors, the Born charges and the vibrations at Γ, in a clamped cell at 0 K and at low optical frequency", "program": "The DFT code for χ⁽²⁾, the Raman tensors and the refractive indices for the vibrations, the Born charges and the clamped permittivity for the crystal's structure, with our own scripts for combining those by Veithen, Gonze and Ghosez's formula", "known_error": "In our tests on ten bulk crystals with gaps over 1.5 eV in r²SCAN, a main entry was typically 16% from the measured one and 0.6 to 1.3 times it, but three or four times off against films of AlN and GaN, and other entries were rougher."}, "notes": ["r is in Voigt's notation, with x along a, y along b and z normal to both. Symmetry gives the entries that aren't listed, and all change sign in the inverted crystal.", "Each largest value is over all polarisations of the light and directions of the field. The field's sense, which isn't given, is the one that makes r positive, and its parts' signs follow that.", "A field E changes the refractive index n by −n³rE/2.", "A direction in square brackets is a lattice vector's.", "The electrons' and the ions' parts are given for the six largest entries only.", "The remaining notes are on the crystal's structure and ground state.", "The gap in r²SCAN is typically 20 to 30% too narrow, by our tests."], "structure": {"cell": {"a": 11.437, "b": 3.125, "c": 5.41, "beta": 118.23}, "sites": [["Ga", "2a", 0, 0, 0], ["Al", "2a", 0.2479, 0, 0.5825], ["Al", "2a", 0.4992, 0, 0.4999], ["Al", "2a", 0.7503, 0, 0.0836], ["N", "2a", 0.1937, 0, 0.1936], ["N", "2a", 0.4357, 0, 0.7633], ["N", "2a", 0.6886, 0, 0.6899], ["N", "2a", 0.9389, 0, 0.2791]], "relaxed_in": "r²SCAN", "starting_structure": "an ordered model of a disordered alloy, made by putting other elements into a structure from the Materials Project or the Crystallography Open Database and relaxing it with the learned potential PET-OMat"}, "values": {"largest_r_pm_per_V": 1.7, "largest_n3r_pm_per_V": 16.9, "largest_n3r_over_the_permittivity_along_the_field_pm_per_V": 1.8, "of_the_largest_r": {"light_polarised": "along [101]", "field": "along [101]", "electrons_part_pm_per_V": 0.32, "ions_part_pm_per_V": 1.38, "clamped_permittivity_along_the_field": 9.37, "vibrations_that_give_most": [{"frequency_cm-1": 606, "part_pm_per_V": 1.0, "kinetic_energy": "62% on N and 37% on Al"}]}, "r_pm_per_V": {"r51": 0.92, "r11": 0.89, "r13": 0.81, "r21": -0.6, "r33": -0.4, "r62": -0.39, "r53": 0.35, "r23": -0.13, "r31": 0.12, "r42": -0.05}, "electrons_parts_pm_per_V": {"r51": 0.03, "r11": 0.27, "r13": 0.03, "r21": 0.02, "r33": 0.04, "r62": 0.02}, "ions_parts_pm_per_V": {"r51": 0.89, "r11": 0.61, "r13": 0.77, "r21": -0.62, "r33": -0.44, "r62": -0.41}, "refractive_indices_for_light_polarised": {"along b": 2.108, "along c": 2.108, "at θ = 62° from z and φ = 0° from x": 2.148}}, "ground_state": {"method": "r²SCAN", "program": "dft", "energy_above_hull_meV_per_atom": 5, "magnetic_order": "none"}, "notes_on_the_results": {"notes": ["The electrons' response keeps r²SCAN's own gap, which is about 4.1 eV on its k-mesh, though a mesh can miss the band edges. The cell is clamped, as above its acoustic resonances, so the part that a piezoelectric strain adds is left out.", "The product n³r is largest for about the same light and field as r.", "The ratio of n³r to the clamped permittivity along the field is largest for about the same light and field as r.", "The structure was relaxed with older ones. The vibrations and the Born charges have the older ones too."]}, "run_times": {"this_property": ["r²SCAN DFPT Γ-point phonons, permittivity and Born charges with their ground state (8 atoms, 120 k-points, further k-points of its own for the field's response): 43 s on 4 vCPUs (Intel Xeon Platinum 8488C).", "r²SCAN DFPT Raman tensors and χ⁽²⁾ with their ground state (8 atoms, 75 k-points, further k-points of its own for the field's response): 73 s on 16 vCPUs (Intel Xeon).", "Together these used 22 vCPU-minutes."]}}